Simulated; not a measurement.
{"formula": "Ac5Am", "space_group": "Cmmm", "property": "plasma frequency and Fermi velocity", "method": {"name": "r²SCAN", "program": "The DFT code and BoltzTraP2 26.3.1", "known_error": "In our tests on 28 metals, its plasma frequencies missed the measured ones by 13% in the median and were mostly too high, most of all in the magnets Fe and FeSn, at 1.7 and 2.6 times the measured."}, "notes": ["BoltzTraP2 interpolated the bands from 909 irreducible k-points. The sums over the Fermi surface are at 300 K, without spin–orbit coupling. The plasma frequency is Drude's, unscreened. All electrons are taken to have one mean free path λ, which isn't calculated. Correlations that make electrons heavier are left out.", "In reality an actinide's 5f bands are much changed by spin–orbit coupling and by correlation, which are left out, so these figures are only a rough guide wherever those bands reach the Fermi level.", "These are the figures of the magnetic order that is given, and can change much with that order.", "The remaining notes are on the crystal's structure and ground state.", "Nearly all the compounds of Am from which the hull is built are copies of like elements' compounds, so a missing competing phase is likelier than usual.", "A partly filled 5f shell has several states in r²SCAN, and a calculation can end in one that is up to 0.1 eV per atom above the lowest, with another gap and another ranking of the magnetic orders. In our tests, r²SCAN's volumes for metals with moments on americium ran from 4 to 15% too large. In our tests against measurement, r²SCAN bound trivalent americium too weakly, by about 0.8 eV for each Am atom, and tetravalent by 0.4. So it can make americium divalent where it really isn't.", "The ground state's moments on americium are the spins alone, without the orbital moments that spin–orbit coupling brings. In trivalent americium, the usual kind, the orbital moment cancels the spin, so americium may really have no moment.", "DFT can miss strong correlation in the 5f bands of americium, so the real states at the Fermi level may be quite different.", "r²SCAN can give a metal moments that are too large, or that the real one lacks, and can choose the wrong order."], "structure": {"cell": {"a": 5.653, "b": 16.749, "c": 5.649}, "sites": [["Ac", "2a", 0, 0, 0], ["Ac", "4i", 0, 0.3333, 0], ["Ac", "4j", 0, 0.1667, 0.5], ["Am", "2c", 0.5, 0, 0.5]], "relaxed_in": "r²SCAN", "starting_structure": "a guess, made by putting other elements into another crystal's structure, with its cell estimated from like compounds, by learned potentials and a fit to DFT's volumes"}, "values": {"plasma_frequency_eV": 2.92, "rms_fermi_velocity_1e5_m_per_s": 3.53, "resistivity_times_mean_free_path_1e-16_ohm_m2": 21.5, "lowest_plasma_frequency_eV": 2.4, "highest_plasma_frequency_eV": 3.16, "resistivity_times_mean_free_path_along_best_axis_1e-16_ohm_m2": 18.6, "resistivity_times_mean_free_path_along_worst_axis_1e-16_ohm_m2": 30.7, "spin_polarisation_of_current_percent": 11}, "ground_state": {"method": "r²SCAN", "program": "dft", "energy_above_hull_meV_per_atom": 1, "magnetic_order": "ferromagnetic"}, "notes_on_the_results": {"notes": ["The plasma frequency is 3.16 eV along a, 3.13 along c and 2.40 along b, with a root mean square of 2.92.", "The resistivity times λ is 18.6 × 10⁻¹⁶ Ω m² along c, 18.8 along a and 30.7 along b, with a harmonic mean of 21.5.", "The mean plasma frequency is 2.18 eV for the majority spin and 1.95 eV for the minority spin, which add in squares. In these sums the two spins have 0.74 and 0.42 states per eV and atom, with root-mean-square velocities of 3.29 and 3.91 × 10⁵ m/s. With one relaxation time, the current's spin polarisation is 11%, in favour of the majority spin."]}, "run_times": {"this_property": ["r²SCAN single point with band energies, 8 runs (6 atoms, 324 k-points, spin-polarised): from 39 s (bands at 58 k-points) to 2.0 min (bands at 320 k-points) on 16 vCPUs, summing to 12 min.", "BoltzTraP2, band interpolation and Boltzmann transport, 4 runs (6 atoms): from 3 s (18 bands, 58 irreducible k-points) to 7 s (19 bands, 909 irreducible k-points) on 4 vCPUs (AMD EPYC), summing to 19 s.", "Together these used 3.2 vCPU-hours."]}}